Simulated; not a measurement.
{"formula": "SrAu9Zn2", "space_group": "I4_1/amd", "property": "optical response and colour of a metal", "method": {"name": "r²SCAN", "program": "dft", "known_error": "In our tests on 21 metals, its reflectance near 633 nm missed the measured one by 4 percentage points in the median, but by 19 to 28 in copper, TiN and AuAl₂, and in an earlier test by 38 in VN."}, "notes": ["The spectrum is that of independent particles, without local fields or spin–orbit coupling. The free electrons' damping isn't calculated, but taken as 0.1 eV. The transitions between bands are smeared by 0.1 eV, and their lifetimes, which would smooth peaks and dips, are left out.", "A reflectance is a flat surface's at normal incidence, and the colour is that of its mirror reflection in daylight. They and ε are means over polarisations. The film is free-standing and has that mean ε, and the sunlight is AM1.5G. The sphere is far smaller than the wavelength, and a value for a range is a mean over photon energy.", "r²SCAN puts the filled d bands of Au too high, so any transitions from them begin too low, in a true metal by some tenths of an eV.", "The lowest plasmon is taken as the first energy at which ε₁ rises through zero with an ε₂ under 2, or under 5 if that zero is sharp."], "values": {"unscreened_plasma_energy_of_free_electrons_eV": 4.63, "least_unscreened_plasma_energy_over_polarisations_eV": 4.38, "polarisation_of_plasmon_and_onset": "along c", "lowest_plasmon_eV": null, "interband_onset_eV": null, "reflectance_percent": {"450 nm": 51, "550 nm": 79, "633 nm": 84, "650 nm": 84}, "permittivity_at_633_nm": {"ε1": -17, "ε2": 7.5}, "interband_ε2": {"0.5 eV": 162, "0.75 eV": 66, "1 eV": 42, "1.25 eV": 25, "1.5 eV": 16, "2 eV": 6.7, "3 eV": 6.0, "5 eV": 4.2}, "plasmonic_quality_−ε1/ε2_at_633_nm": 2.3, "colour_CIELAB": {"L*": 91, "a*": -4, "b*": 21, "C*": 22}, "sunlight_absorbed_by_an_opaque_piece_percent": 22, "daylight_through_a_10_nm_film_percent": 45, "width_of_hyperbolic_range_eV": 0.0, "absorption_of_a_small_sphere_in_water_um2_per_um3": {"400 to 700 nm": 32, "700 to 1350 nm": 2.1}, "mean_interband_ε2_from_800_to_2500_nm": 51}, "structure": {"origin_choice": 2, "cell": {"a": 11.211, "c": 7.219}, "sites": [["Sr", "4a", 0, 0.75, 0.125], ["Au", "4b", 0, 0.25, 0.375], ["Au", "32i", 0.1207, 0.0488, 0.1824], ["Zn", "8d", 0, 0, 0.5]], "relaxed_in": "r²SCAN", "starting_structure": "a calculated one from the Alexandria database"}, "ground_state": {"method": "r²SCAN", "program": "dft", "energy_above_hull_meV_per_atom": 15, "magnetic_order": "none"}, "notes_on_the_results": {"notes": ["The free electrons' plasma energy is 4.63 eV (4.4 across c and 5.1 along c). The plasmon is given for light polarised along c, where the crystal conducts best. That polarisation's ε₁ first rises through zero at 6.37 eV, but with an ε₂ of 2.9 that is too damped to count as a plasmon. With such a loss a zero counts only if its width is under a fifth of its energy, and this one's width is 5.08 eV. That polarisation has no plasmon up to 22 eV.", "Up to 8 eV, the mean ε₂ of the transitions between bands has a local peak of 7.0 at 3.7 eV. For light polarised along c, the ε₂ of the transitions between bands is already over 1 at 0.3 eV, the lowest energy that is looked at, so no onset is given.", "At 633 nm, depending on the polarisation, it reflects 81% across c and 88% along c, a contrast of 7 points.", "Between 0.5 and 5 eV, a small sphere of it in water absorbs with its most prominent peak at 2.69 eV, where its cross-section for each volume is 64 μm² per μm³ and ε is −3.7 + 3.6i for the polarisation that absorbs most. By 5 eV that cross-section has risen further, to 101. The sphere's plasmon needs ε₁ near −3.5 and a small ε₂."]}, "run_times": {"this_property": ["r²SCAN single point with independent-particle optics (24 atoms, 160 k-points, 80-point k-mesh for the optics, 349 bands, k·p interpolation between the k-points): 3.9 min on 16 vCPUs (Intel Xeon)."]}}